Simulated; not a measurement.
{"formula": "NaTaF6", "space_group": "Fm-3m", "property": "Bader charges", "method": {"name": "r²SCAN, with Bader's analysis of the density", "program": "our DFT code", "known_error": "In our tests on over 100 crystals, our DFT code's and VASP's mean charges of an element differed by 0.01 e in the median, and by about 0.3 e at most, in perchlorates, where our DFT code's match a calculation with all the electrons."}, "notes": ["A Bader charge is not an oxidation state: in a salt it's usually smaller, and in an alloy it also counts how the atoms share the space.", "Our own script averages the atoms' charges, and gives any maximum of the density on a bond between two like atoms of a non-metal or metalloid to those atoms.", "The values leave out spin–orbit coupling.", "The remaining notes are on the crystal's structure and ground state.", "The gap of a halide in r²SCAN is typically 25 to 35% too narrow, by our tests.", "With spin–orbit coupling a gap in r²SCAN is usually too narrow, so it needn't be nearer the real one than the gap without."], "structure": {"cell": {"a": 8.352}, "sites": [["Na", "4a", 0, 0, 0], ["Ta", "4b", 0.5, 0.5, 0.5], ["F", "24e", 0.2719, 0, 0]], "relaxed_in": "r²SCAN", "starting_structure": "a calculated one, made by putting other elements into a structure from the Materials Project or the Crystallography Open Database and relaxing it with the learned potential PET-OMat"}, "values": {"mean_charges_e": {"Na": 0.92, "Ta": 3.31, "F": -0.7}, "mean_basin_volumes_Å3": {"Na": 8.2, "Ta": 8.6, "F": 17.3}}, "ground_state": {"method": "r²SCAN", "program": "our DFT code", "energy_above_hull_meV_per_atom": 0, "magnetic_order": "none"}, "notes_on_the_results": {"notes": ["The basins leave out 17% of the cell, where the density is under 0.001 electrons per bohr³."]}, "run_times": {"this_property": ["Our DFT code, r²SCAN single point with Bader charges (8 atoms, 7×7×7 k-mesh): 7 s on 4 vCPUs (Intel Xeon)."]}}